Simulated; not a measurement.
{"formula": "Mn3GeS7", "space_group": "P1", "property": "electric field gradients and quadrupole couplings", "method": {"name": "r²SCAN+rVV10", "program": "dft", "known_error": "In our tests on 74 crystals, none a known magnet or with a U, 83 quadrupole couplings lay typically 10% from the measured ones, but small ones can be far off, and in four salts with nearly degenerate d orbitals Fe's Mössbauer splittings were mostly 1.6 to 3 times too large."}, "notes": ["The gradients are for atoms at rest. Vzz is the tensor's principal value of largest size. A coupling is the size of eQVzz/h, for the isotope's tabulated quadrupole moment Q (Stone, IAEA, INDC(NDS)-0833, 2021). A site's number counts its element's sites in the structure's order.", "The gradients are those of the magnetic state, whose order, uneven filling of the orbitals or slight distortion can give a site a gradient or an asymmetry that the structure's symmetry forbids. Where it makes a site's atoms differ, the largest is given. An NQR line leaves out the hyperfine field of that order, which would split it.", "The remaining notes are on the crystal's structure and ground state.", "Without a U, the gap in r²SCAN+rVV10 of a compound with moments on an open d shell can be several times too narrow.", "r²SCAN+rVV10 can choose the wrong magnetic order, or give one to a crystal that really has none."], "caution": "Some of these results are doubtful; see the notes after them.", "values": {"sites": {"Mn1": {"Vzz_1e21_V_per_m2": 0.95, "asymmetry": 0.73, "Vzz_axis": "at 74° to its shortest bond (to S)", "isotope": "55Mn", "quadrupole_coupling_size_MHz": 7.57, "highest_NQR_line_MHz": 2.1}, "Mn2": {"Vzz_1e21_V_per_m2": -0.74, "asymmetry": 0.52, "Vzz_axis": "at 80° to its shortest bond (to S)", "isotope": "55Mn", "quadrupole_coupling_size_MHz": 5.92, "highest_NQR_line_MHz": 1.69}, "Mn3": {"Vzz_1e21_V_per_m2": -2.06, "asymmetry": 0.88, "Vzz_axis": "at 16° to its shortest bond (to S)", "isotope": "55Mn", "quadrupole_coupling_size_MHz": 16.5, "highest_NQR_line_MHz": 4.44}, "Ge": {"Vzz_1e21_V_per_m2": 2.02, "asymmetry": 0.98, "isotope": "73Ge", "quadrupole_coupling_size_MHz": 9.56, "highest_NQR_line_MHz": 1.46}, "S1": {"Vzz_1e21_V_per_m2": 6.93, "asymmetry": 0.65, "isotope": "33S", "quadrupole_coupling_size_MHz": 11.6, "highest_NQR_line_MHz": 6.21}, "S2": {"Vzz_1e21_V_per_m2": -3.1, "asymmetry": 0.5, "isotope": "33S", "quadrupole_coupling_size_MHz": 5.2, "highest_NQR_line_MHz": 2.71}, "S3": {"Vzz_1e21_V_per_m2": 5.26, "asymmetry": 0.43, "isotope": "33S", "quadrupole_coupling_size_MHz": 8.83, "highest_NQR_line_MHz": 4.55}, "S4": {"Vzz_1e21_V_per_m2": 7.57, "asymmetry": 0.83, "isotope": "33S", "quadrupole_coupling_size_MHz": 12.7, "highest_NQR_line_MHz": 7.05}, "S5": {"Vzz_1e21_V_per_m2": 8.22, "asymmetry": 0.83, "isotope": "33S", "quadrupole_coupling_size_MHz": 13.8, "highest_NQR_line_MHz": 7.66}, "S6": {"Vzz_1e21_V_per_m2": 2.38, "asymmetry": 0.92, "isotope": "33S", "quadrupole_coupling_size_MHz": 4.0, "highest_NQR_line_MHz": 2.26}, "S7": {"Vzz_1e21_V_per_m2": 7.53, "asymmetry": 0.56, "isotope": "33S", "quadrupole_coupling_size_MHz": 12.6, "highest_NQR_line_MHz": 6.64}}}, "structure": {"cell": {"a": 5.893, "b": 6.864, "c": 6.509, "alpha": 106.5, "beta": 114.46, "gamma": 91.04}, "sites": [["Mn", "1a", 0, 0, 0], ["Mn", "1a", 0.0326, 0.5088, 0.0072], ["Mn", "1a", 0.5422, 0.7339, 0.9796], ["Ge", "1a", 0.5296, 0.2664, 0.9538], ["S", "1a", 0.0935, 0.1922, 0.7883], ["S", "1a", 0.1045, 0.7062, 0.7965], ["S", "1a", 0.4721, 0.5678, 0.2245], ["S", "1a", 0.5545, 0.9328, 0.7528], ["S", "1a", 0.6017, 0.4218, 0.7224], ["S", "1a", 0.978, 0.8195, 0.2439], ["S", "1a", 0.9555, 0.316, 0.2356]], "relaxed_in": "r²SCAN+rVV10", "starting_structure": "a calculated one from the Alexandria database"}, "ground_state": {"method": "r²SCAN+rVV10", "program": "dft", "energy_above_hull_meV_per_atom": 109, "magnetic_order": "antiferromagnetic"}, "notes_on_the_results": {"notes": ["By Löwdin's projections, Mn1's d orbitals hold 5.38 electrons, and dxy + dx²−y² − (dxz + dyz)/2 − dz² is −0.10, with z along the axis of Vzz; Mn2's d orbitals hold 5.40 electrons, and dxy + dx²−y² − (dxz + dyz)/2 − dz² is −0.02, with z along the axis of Vzz; Mn3's d orbitals hold 5.40 electrons, and dxy + dx²−y² − (dxz + dyz)/2 − dz² is +0.05, with z along the axis of Vzz. These counts move charge from anions to cations, so they compare only between sites with like neighbours, and to about 0.03 electron. A positive imbalance makes Vzz more positive, but uneven p orbitals, which aren't counted, often outweigh it.", "Where the asymmetry is near 1, Vzz's sign and axis say little."]}, "run_times": {"this_property": ["r²SCAN+rVV10 single point with electric field gradients (22 atoms, 96 k-points, spin-polarised): 75 s on 16 vCPUs (AMD EPYC).", "r²SCAN+rVV10 single point (22 atoms, 96 k-points, spin-polarised): 87 s on 16 vCPUs (AMD EPYC).", "Together these used 43 vCPU-minutes."]}}